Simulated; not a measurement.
{"formula": "PbTi2O6", "space_group": "C2/m", "property": "elastic stiffness", "method": {"name": "r²SCAN, from the stresses under strains of about 1% with the atoms relaxed, at 0 K", "program": "dft", "known_error": "In our tests of r²SCAN on semiconductors and insulators without moments, the bulk modulus was typically 6% from the measured one (167 crystals), and the shear modulus 4%, mostly too high (57)."}, "notes": ["The constants are the independent ones, in Voigt's notation, with x along a and y in the plane of a and b.", "The first three moduli are a polycrystal's, as Hill's means of Reuss's and Voigt's bounds, and they give the sound speeds and the Debye temperature. The hydrostatic bulk modulus is a single crystal's, in the limit of zero pressure. The minimum conductivity is Cahill's estimate of what vibrations alone would carry in the same solid fully disordered, at high temperature, and isn't the crystal's.", "An elastically stable crystal can still have unstable vibrations.", "The values leave out spin–orbit coupling.", "The remaining notes are on the crystal's structure and ground state.", "The gap in r²SCAN is typically 20 to 30% too narrow, by our tests."], "values": {"bulk_modulus_GPa": 160, "shear_modulus_GPa": 65.4, "young_modulus_GPa": 173, "poisson_ratio": 0.32, "elastically_stable": true, "elastic_constants_GPa": {"C11": 243, "C12": 122, "C13": 102, "C22": 316, "C23": 103, "C33": 238, "C44": 56.6, "C55": 76.6, "C66": 50.9, "C15": 21.6, "C25": -26.2, "C35": -1.1, "C46": 5.7}, "density_g_per_cm3": 6.1, "hydrostatic_bulk_modulus_GPa": 158, "bulk_modulus_bounds_GPa": [158, 161], "shear_modulus_bounds_GPa": [62.7, 68.1], "universal_anisotropy_index": 0.45, "bulk_over_shear_modulus": 2.44, "young_moduli_along_x_y_z_GPa": [166, 225, 184], "linear_compressibilities_along_x_y_z_per_TPa": [2.33, 1.41, 2.59], "longitudinal_sound_speed_km_per_s": 6.36, "transverse_sound_speed_km_per_s": 3.27, "mean_sound_speed_km_per_s": 3.67, "debye_temperature_K": 476, "minimum_lattice_thermal_conductivity_W_per_m_K": 1.4}, "structure": {"cell": {"a": 9.827, "b": 3.657, "c": 6.711, "beta": 115.84}, "sites": [["Pb", "2a", 0, 0, 0], ["Ti", "4i", 0.177, 0, 0.6155], ["O", "4i", 0.0156, 0, 0.6932], ["O", "4i", 0.2899, 0, 0.4145], ["O", "4i", 0.3484, 0, 0.8946]], "relaxed_in": "r²SCAN", "starting_structure": "a calculated one, made by putting other elements into a structure from the Materials Project or the Crystallography Open Database and relaxing it with the learned potential PET-OMat"}, "ground_state": {"method": "r²SCAN", "program": "dft", "energy_above_hull_meV_per_atom": 17, "magnetic_order": "none"}, "run_times": {"this_property": ["r²SCAN relaxation in a fixed cell for the elastic constants, 9 runs (9 atoms, 192 k-points): from 6 s (1 step) to 32 s (5 steps) on 4 vCPUs, summing to 3.0 min."]}}